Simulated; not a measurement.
{"formula": "ZnGeO3", "space_group": "Pmma", "property": "orbital make-up of the electronic states", "method": {"name": "r²SCAN, with Löwdin's projections of the states", "program": "our DFT code", "known_error": "In our tests on 61 crystals, our DFT code and VASP agreed within 0.05 eV on a centre and 1 point on a share nine times in ten, but another choice of orbitals often changes a share by 10 to 60% of itself, and typically moves a centre by 0.1 eV, or by 0.3 for an early metal's d and 0.7 for a metal's p."}, "notes": ["Our DFT code projects the states on free atoms' orbitals, made orthogonal by Löwdin's method, and our own script averages over energy, so counts and shares are approximate.", "A shell's centre is the mean energy of the middle 80% of its filled states, over all its element's atoms, and its marks are the means around their 10% and 90% points. Its count includes its share of the bonds, so a formally empty shell has one too.", "What a shell has below the lowest energy that is counted, as in the 2s bands of N, O and F, is left out, so its count can be short.", "In our tests against measurement (in arXiv:1505.05245 and arXiv:2007.11150), r²SCAN put the d states of Zn and Cd 1.6 to 3.2 eV too high.", "Energies are from the valence-band top, and states are counted down to −12 eV, or −17 for Zn 3d and Ge 4s. A shell may have gaps between its marks, so its centre is a mean and needn't be a level. Weight in a distant band can pull a mark far out, and the centre too.", "The shares of the highest filled and the lowest empty state are means over any states that are degenerate with them. Those within 0.3 eV can differ, since a flatter band nearby can outweigh that state.", "The remaining notes are on the crystal's structure and ground state.", "The gap of an oxide of Zn, Cd, In or tetravalent Sn in r²SCAN is often half the real one."], "caution": "Some of these results are doubtful; see the notes after them.", "values": {"filled_shells": {"Zn 3d": {"electrons_per_atom": 9.9, "centre_eV": -4.79, "lower_mark_eV": -6.0, "upper_mark_eV": -2.6}, "Ge 4s": {"electrons_per_atom": 0.5, "centre_eV": -8.46, "lower_mark_eV": -9.4, "upper_mark_eV": -5.6}, "Ge 4p": {"electrons_per_atom": 1.0, "centre_eV": -5.34, "lower_mark_eV": -7.1, "upper_mark_eV": -2.7}, "O 2p": {"electrons_per_atom": 5.1, "centre_eV": -3.66, "lower_mark_eV": -7.0, "upper_mark_eV": -1.2}}, "shares_within_0.3_eV_of_the_valence_band_top_percent": {"O 2p": 74, "Zn 3d": 24, "Ge 4p": 1, "the rest": 1}, "shares_within_0.3_eV_of_the_conduction_band_bottom_percent": {"Ge 4s": 31, "O 2p": 10, "Ge 4p": 3, "Zn 3d": 1, "the rest": 55}, "shares_of_the_highest_filled_state_percent": {"O 2p": 76, "Zn 3d": 23, "the rest": 1}, "shares_of_the_lowest_empty_state_percent": {"Ge 4s": 32, "O 2p": 6, "Ge 4p": 2, "Zn 3d": 1, "the rest": 59}}, "structure": {"cell": {"a": 8.324, "b": 2.991, "c": 4.756}, "sites": [["Zn", "2a", 0, 0, 0], ["Ge", "2f", 0.25, 0.5, 0.4477], ["O", "2e", 0.25, 0, 0.6615], ["O", "4j", 0.0823, 0.5, 0.2317]], "relaxed_in": "r²SCAN", "starting_structure": "a calculated one from the Open Quantum Materials Database"}, "ground_state": {"method": "r²SCAN", "program": "our DFT code", "energy_above_hull_meV_per_atom": 88, "magnetic_order": "none"}, "notes_on_the_results": {"notes": ["The rest of the states lies in shells that aren't named, such as most elements' outer s, or in no orbital, as between the atoms. At the conduction-band bottom it is so large that the named shells are a poor description. Most metals' empty p shells aren't projected on, so their neighbours' counts and shares take in part of that weight.", "The remaining notes are on the crystal's structure and ground state.", "Another structure of this formula, one from the Materials Project in space group R-3, lies 72 meV per atom below the crystal."]}, "run_times": {"this_property": ["Our DFT code, r²SCAN single point with density of states (10 atoms, 162 k-points, 1,596-point k-mesh for the density of states): 12 s on 16 vCPUs (AMD EPYC)."]}}